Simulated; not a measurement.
{"formula": "LaLuO3", "space_group": "Pnma", "property": "surface energy and band edges", "of": {"face": "(1 0 0)", "termination": "2 O, with LaO at 0.88 Å beneath it as cut"}, "method": {"name": "r²SCAN on a slab, with HSE06 for the band edges that are marked so", "program": "dft", "known_error": "In our tests on ten faces, ionisation energies were on average 0.4 eV off in HSE06 and 0.8 in r²SCAN, and up to 1.1 and 1.7 too low (MgO), and seven faces' affinities 0.3 and 0.4 eV off on average, and up to 0.9 and 1.2; the surface energy is untested."}, "notes": ["The band edges are the crystal's own, and leave out the face's states in the gap.", "The cut breaks 12.3 La–O (2.53 to 2.76 Å) and 8.2 Lu–O (2.21 Å) bonds per nm², for the two new faces together.", "The slab is bare and stoichiometric. A learned potential (PET-OMat) chose its cut and starting positions, from which r²SCAN relaxed it, with its middle held. A reconstruction may have been missed.", "The remaining notes are on the crystal's structure and ground state.", "The gap in r²SCAN is typically 20 to 30% too narrow, by our tests."], "values": {"surface_energy_J_per_m2": 1.19, "ionisation_energy_eV": 5.56, "electron_affinity_eV": 0.91, "ionisation_energy_hse06_eV": 6.44, "electron_affinity_hse06_eV": 0.07, "gap_at_face_eV": 3.59, "filled_surface_states_above_valence_top_eV": 0.12, "empty_surface_states_below_conduction_bottom_eV": 0.95, "tensile_surface_stress_averaged_over_directions_N_per_m": 0.8, "outer_atoms_move_out_from_slab_middle_A": {"O": -0.36}}, "structure": {"cell": {"a": 6.007, "b": 8.373, "c": 5.819}, "sites": [["La", "4c", 0.049, 0.25, 0.4856], ["Lu", "4a", 0, 0, 0], ["O", "4c", 0.4496, 0.25, 0.6199], ["O", "8d", 0.1964, 0.5637, 0.6947]], "relaxed_in": "r²SCAN", "starting_structure": "a calculated one from the Materials Project", "slab": {"atoms": 60, "thickness_A": 18.0, "surface_cell": {"a": 5.82, "b": 8.37, "gamma": 90.0}}}, "ground_state": {"method": "r²SCAN", "program": "dft", "energy_above_hull_meV_per_atom": 0, "magnetic_order": "none"}, "run_times": {"this_property": ["The learned potential PET-OMat, first guess at the structure, which DFT may not use (20 atoms): 8 s on 4 vCPUs (AMD EPYC).", "The learned potential PET-OMat, screening and relaxations of candidate slabs, 4 runs (at most 128 atoms): from 69 s (1 face) to 7.0 min (14 faces) on 16 vCPUs, summing to 11 min.", "r²SCAN relaxation in a fixed cell, 6 runs (cell with vacuum): from 45 s (40 atoms, 6 k-points, 3 steps) to 6.8 min (60 atoms, 6 k-points, 6 steps) on 16 vCPUs (AMD EPYC), summing to 21 min.", "r²SCAN single point, 8 runs: from 17 s (20 atoms, 60 k-points) to 2.2 min (40 atoms, 12 k-points, cell with vacuum) on 4 vCPUs (AMD EPYC), summing to 8.9 min.", "r²SCAN single point, 7 runs: from 35 s (20 atoms, 720 k-points) to 9.4 min (60 atoms, 90 k-points, cell with vacuum) on 16 vCPUs (AMD EPYC), summing to 19 min.", "r²SCAN single point with band energies, 3 runs (60 atoms, cell with vacuum): from 3.5 min (16 k-points, bands at 22 k-points) to 5.4 min (12 k-points, bands at 22 k-points) on 16 vCPUs (AMD EPYC), summing to 13 min.", "r²SCAN single point with band energies, 2 runs (20 atoms, 24 k-points, bands at 1 k-point): 24 s each on 4 vCPUs (AMD EPYC).", "HSE06 single point with band energies (20 atoms, 24 k-points, bands at 1 k-point): 78 s on 16 vCPUs (AMD EPYC).", "HSE06 single point, 3 runs (40 atoms, cell with vacuum): from 9.2 min to 15 min (both of those: 6 k-points) on 16 vCPUs (AMD EPYC), summing to 34 min.", "Together these used 27 vCPU-hours.", "These runs were for 4 cuts of its faces together."]}}